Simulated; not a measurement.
{"formula": "SrLa8Co2", "space_group": "C2/m", "property": "relaxed structure and formation energy", "method": {"name": "r²SCAN", "program": "dft", "known_error": "On alloys and other crystals with few anions or none in our tests, it missed measured formation enthalpies by 0.05 eV per atom and volumes by 1.5% on average. Its competing phases and elements may have used any of our builds. Put on one zero, their energies agreed within 0.13 meV per atom in nine of ten, but about one magnetic run in fifty ended in another state."}, "notes": ["A learned potential took the relaxation's first steps, and DFT finished it. No distortion of lower symmetry was looked for, except any that an order of spins or orbitals brings, so the crystal may be unstable against one.", "The hull is built from a list of measured and predicted phases of these elements, in the same method. Most of those were relaxed by a learned potential and then loosely by DFT, which in a few left the potential's cell as it was.", "In our tests the cohesive energies of 22 transition metals missed by 0.4 eV per atom on average, and a compound carries its elements' errors in proportion.", "The states at the Fermi level are averaged over about 0.1 eV.", "A label such as La1 counts that element's sites, in the structure's order.", "Our list of phases has no other structure of this formula, so none was compared.", "r²SCAN puts the magnetic metals Cr, Fe and Co too low in energy beside many of their compounds, so one that has been made can seem unstable, most of all where that element is among its competing phases. In our tests, the formation energies of CoSb, Co₂P, Zr₂Co, HfCo₂, FeGe, FeSi and Cr₃Si lay about 0.1 to 0.2 eV per atom above measured ones, but those of Pt's alloys with Cr or Fe (CrPt₃, FePt, FePt₃ and Fe₃Pt) lay about as far below."], "values": {"formation_energy_eV_per_atom": 0.04, "energy_above_hull_meV_per_atom": 86, "cohesive_energy_eV_per_atom": 3.84, "band_gap_eV": 0.0, "states_at_fermi_level_per_eV_per_atom": 0.9, "unenhanced_sommerfeld_coefficient_mJ_per_K2_per_mol_of_atoms": 2.12, "density_g_per_cm3": 5.97, "volume_Å3_per_atom": 33.31, "magnetic_order": "none", "dimensions_of_bonding": 3, "is_polar": false, "nearest_neighbours_Å": {"La–Co": 2.43, "Sr–La": 3.54}, "neighbours": {"Sr": "10 La (2 at 3.54, 4 at 3.78 and 4 at 4.06 Å)", "La1": "1 Co at 2.96 Å, 7 La at 3.38 to 3.95 Å and 1 Sr at 3.54 Å [3 more Co at 3.92 to 3.95 Å]", "La2": "1 Co at 2.43 Å, 6 La at 3.38 to 3.93 Å and 2 Sr at 4.06 Å", "La3": "2 Co at 2.81 and 2.93 Å (101° apart), 7 La at 3.39 to 3.93 Å and 1 Sr at 3.78 Å", "Co": "6 La (1 at 2.43 and 5 at 2.81 to 2.96 Å) [distorted trigonal prism]"}, "lowest_mixture_of_other_formulas": [{"formula": "La4Co", "space_group": "I4_1/amd", "share_of_atoms": 0.909, "formation_energy_eV_per_atom": -0.05, "structure_is_from": "Alexandria"}, {"formula": "Sr", "share_of_atoms": 0.091}], "energy_above_that_mixture_meV_per_atom": 86}, "structure": {"cell": {"a": 14.839, "b": 7.274, "c": 6.801, "beta": 93.18}, "sites": [["Sr", "2a", 0, 0, 0], ["La", "4i", 0.2307, 0, 0.8916], ["La", "4i", 0.4205, 0, 0.1898], ["La", "8j", 0.1308, 0.2336, 0.4223], ["Co", "4i", 0.2718, 0, 0.322]], "relaxed_in": "r²SCAN", "before_relaxation": {"source": "a calculated one from the Alexandria database", "space_group": "C2/m", "cell": {"a": 15.38, "b": 7.274, "c": 6.606, "beta": 94.22}, "sites": [["Sr", "2a", 0, 0, 0], ["La", "4i", 0.2247, 0, 0.8953], ["La", "4i", 0.421, 0, 0.176], ["La", "8j", 0.1339, 0.2401, 0.4184], ["Co", "4i", 0.2696, 0, 0.334]]}}, "notes_on_the_results": {"notes": ["The formation energy is relative to fcc Sr (ferromagnetic in r²SCAN, unlike the real metal; the moments lower that metal by about 8 meV per Sr atom), double hcp La and ferromagnetic fcc Co (lower in r²SCAN than its usual form).", "No lower state came from starting with parallel or opposed spins. The first, coarse run had moments, which died in the relaxation."]}, "run_times": {"relaxation_and_ground_state": ["The learned potential PET-OMat, first guess at the structure, which DFT may not use (11 atoms): 8 s on 4 vCPUs (Intel Xeon).", "r²SCAN single point, 2 runs (11 atoms): 22 s (128 k-points, light settings) and 45 s (36 k-points, spin-polarised) on 4 vCPUs (AMD EPYC).", "r²SCAN single point, 19 runs: from 11 s (11 atoms, 144 k-points, light settings) to 50 s (11 atoms, 128 k-points, spin-polarised, light settings) on 16 vCPUs, summing to 7.7 min.", "r²SCAN relaxation, 2 runs (11 atoms, 120 k-points, spin-polarised, 10 steps): 74 s to 1.8 min each on 16 vCPUs (AMD EPYC).", "r²SCAN single point with band energies (11 atoms, 128 k-points, bands at 183 k-points): 66 s on 16 vCPUs (Intel Xeon).", "Together these used 3.2 vCPU-hours."]}}